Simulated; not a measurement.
{"series": "Ir adatoms on Ir(111), with a pseudomorphic cap beneath them", "what_changes": "the cap", "about": "These values are gathered from the members' own records, and the series may have further members that aren't given here. A pair of members is compared in the methods that have both. The methods disagree on it if two put it in opposite orders, each by more than any stated margin, and it's otherwise too close to tell if one is within that margin. Signs are counted likewise. A percentage is null where the mean size is within the margin. Agreement between methods doesn't show that they're right.", "quantities": [{"quantity": "barrier for hopping, in the easiest direction, in eV", "methods_and_checks": [{"for": ["none"], "about": "Plane-wave PAW in the DFT code. Sites and paths were searched on a learned potential that was corrected to each member's first method, and were converged in every semilocal one, while any hybrid's values are single points. A barrier for hopping is the highest saddle on the lowest route that was found from the adatom's lowest site to a copy of it, less that site's energy. On flat faces, mostly of metals, r²SCAN+rVV10's barriers have a median error of 26% against 87 measurements, which misses our mark of 20%."}, {"for": ["1 Cu layer", "2 Cu layers", "1 Ru layer", "2 Ru layers", "1 Rh layer", "2 Rh layers", "1 Pt layer", "2 Pt layers"], "about": "Plane-wave PAW in the DFT code. Sites and paths were searched on a learned potential that was corrected to each member's first method, and were converged in every semilocal one, while any hybrid's values are single points. A barrier for hopping is the highest saddle on the lowest route that was found from the adatom's lowest site to a copy of it, less that site's energy. On flat faces, mostly of metals, r²SCAN+rVV10's barriers have a median error of 26% against 87 measurements, which misses our mark of 20%. No strained, capped, alloyed or partly covered metal was among them."}], "members": [{"member": "none", "r²SCAN+rVV10": 0.352, "PBEsol": 0.399, "RPBE": 0.367}, {"member": "1 Cu layer", "note": "Its own record lists a doubt.", "r²SCAN+rVV10": 0.667, "PBEsol": 0.72, "RPBE": 0.458}, {"member": "2 Cu layers", "note": "Its own record lists a doubt, and the adatom is only metastable on the surface. A rearranged structure has an adsorption energy of -6.28 eV in r²SCAN+rVV10.", "r²SCAN+rVV10": 0.477, "PBEsol": 0.503, "RPBE": 0.141}, {"member": "1 Ru layer", "note": "Its own record lists a doubt.", "r²SCAN+rVV10": 0.555, "PBEsol": 0.582, "RPBE": 0.522}, {"member": "2 Ru layers", "note": "Its own record lists a doubt.", "r²SCAN+rVV10": 0.654, "PBEsol": 0.631, "RPBE": 0.577}, {"member": "1 Rh layer", "note": "Its own record lists a doubt.", "r²SCAN+rVV10": 0.253, "PBEsol": 0.252, "RPBE": 0.222}, {"member": "2 Rh layers", "note": "Its own record lists a doubt.", "PBEsol": 0.375, "r²SCAN+rVV10": 0.29, "RPBE": 0.313}, {"member": "1 Pt layer", "note": "Its own record lists a doubt.", "r²SCAN+rVV10": 0.187, "PBEsol": 0.276, "RPBE": 0.242}, {"member": "2 Pt layers", "note": "Its own record lists a doubt.", "r²SCAN+rVV10": 0.184, "PBEsol": 0.243, "RPBE": 0.209}], "agreement": {"margin": 0.02, "all methods": {"on_each_member's_sign": {"agree": 9, "disagree": 0}, "on_each_pair's_order": {"agree": 26, "disagree": 8, "too_close_to_tell": 2}}, "PBEsol against r²SCAN+rVV10": {"on_each_member's_sign": {"agree": 9, "disagree": 0}, "on_each_pair's_order": {"agree": 32, "disagree": 1, "too_close_to_tell": 3}, "mean_difference": 0.0402, "mean_absolute_difference_as_percent_of_the_mean_size": 11.3, "mean_absolute_difference_in_changes_between_members_as_percent_of_their_mean_size": 19.4}, "RPBE against r²SCAN+rVV10": {"on_each_member's_sign": {"agree": 9, "disagree": 0}, "on_each_pair's_order": {"agree": 26, "disagree": 6, "too_close_to_tell": 4}, "mean_difference": -0.0631, "mean_absolute_difference_as_percent_of_the_mean_size": 22.2, "mean_absolute_difference_in_changes_between_members_as_percent_of_their_mean_size": 61.0}}}, {"quantity": "adsorption energy, in eV", "methods_and_checks": ["Plane-wave PAW in the DFT code. Sites and paths were searched on a learned potential that was corrected to each member's first method, and were converged in every semilocal one, while any hybrid's values are single points. An adsorption energy is from the clean slab and the free atom, and is negative where the atom binds. Against 26 measured adsorption energies of metal atoms, nearly all on metals, r²SCAN+rVV10's median error is 26% (0.53 eV; always guessing the measured median gives 15%), and it binds too strongly in 21. That misses our mark of 10%."], "members": [{"member": "none", "r²SCAN+rVV10": -5.42, "PBEsol": -6.134, "RPBE": -4.722}, {"member": "1 Cu layer", "note": "Its own record lists a doubt.", "r²SCAN+rVV10": -5.238, "PBEsol": -5.888, "RPBE": -4.017}, {"member": "2 Cu layers", "note": "Its own record lists a doubt, and the adatom is only metastable on the surface. A rearranged structure has an adsorption energy of -6.28 eV in r²SCAN+rVV10.", "r²SCAN+rVV10": -5.034, "PBEsol": -5.749, "RPBE": -3.948}, {"member": "1 Ru layer", "note": "Its own record lists a doubt.", "r²SCAN+rVV10": -6.51, "PBEsol": -7.242, "RPBE": -5.754}, {"member": "2 Ru layers", "note": "Its own record lists a doubt.", "r²SCAN+rVV10": -6.401, "PBEsol": -7.138, "RPBE": -5.653}, {"member": "1 Rh layer", "note": "Its own record lists a doubt.", "r²SCAN+rVV10": -5.173, "PBEsol": -5.775, "RPBE": -4.384}, {"member": "2 Rh layers", "note": "Its own record lists a doubt.", "PBEsol": -6.162, "r²SCAN+rVV10": -5.44, "RPBE": -4.687}, {"member": "1 Pt layer", "note": "Its own record lists a doubt.", "r²SCAN+rVV10": -4.318, "PBEsol": -5.069, "RPBE": -3.642}, {"member": "2 Pt layers", "note": "Its own record lists a doubt.", "r²SCAN+rVV10": -4.444, "PBEsol": -5.068, "RPBE": -3.71}], "agreement": {"margin": 0.02, "all methods": {"on_each_member's_sign": {"agree": 9, "disagree": 0}, "on_each_pair's_order": {"agree": 33, "disagree": 2, "too_close_to_tell": 1}}, "PBEsol against r²SCAN+rVV10": {"on_each_member's_sign": {"agree": 9, "disagree": 0}, "on_each_pair's_order": {"agree": 34, "disagree": 0, "too_close_to_tell": 2}, "mean_difference": -0.694, "mean_absolute_difference_as_percent_of_the_mean_size": 13.0, "mean_absolute_difference_in_changes_between_members_as_percent_of_their_mean_size": 7.1}, "RPBE against r²SCAN+rVV10": {"on_each_member's_sign": {"agree": 9, "disagree": 0}, "on_each_pair's_order": {"agree": 34, "disagree": 1, "too_close_to_tell": 1}, "mean_difference": 0.829, "mean_absolute_difference_as_percent_of_the_mean_size": 15.6, "mean_absolute_difference_in_changes_between_members_as_percent_of_their_mean_size": 22.1}}}, {"quantity": "barrier for exchange with a surface atom, in eV", "methods_and_checks": ["Plane-wave PAW in the DFT code. Sites and paths were searched on a learned potential that was corrected to each member's first method, and were converged in every semilocal one, while any hybrid's values are single points. In an exchange the adatom takes a surface atom's place, and that atom becomes the adatom. On flat faces, mostly of metals, r²SCAN+rVV10's barriers have a median error of 26% against 87 measurements, which misses our mark of 20%. No strained, capped, alloyed or partly covered metal was among them."], "members": [{"member": "1 Cu layer", "note": "Its own record lists a doubt.", "r²SCAN+rVV10": 0.212, "PBEsol": 0.2, "RPBE": 0.065}, {"member": "2 Cu layers", "note": "Its own record lists a doubt, and the adatom is only metastable on the surface. A rearranged structure has an adsorption energy of -6.28 eV in r²SCAN+rVV10.", "r²SCAN+rVV10": 0.032, "PBEsol": 0.035, "RPBE": 0.107}], "agreement": {"margin": 0.02, "all methods": {"on_each_member's_sign": {"agree": 2, "disagree": 0}, "on_each_pair's_order": {"agree": 0, "disagree": 1}}, "PBEsol against r²SCAN+rVV10": {"on_each_member's_sign": {"agree": 2, "disagree": 0}, "on_each_pair's_order": {"agree": 1, "disagree": 0}, "mean_difference": -0.0045, "mean_absolute_difference_as_percent_of_the_mean_size": 6.1, "mean_absolute_difference_in_changes_between_members_as_percent_of_their_mean_size": 8.3}, "RPBE against r²SCAN+rVV10": {"on_each_member's_sign": {"agree": 2, "disagree": 0}, "on_each_pair's_order": {"agree": 0, "disagree": 1}, "mean_difference": -0.036, "mean_absolute_difference_as_percent_of_the_mean_size": 91.0, "mean_absolute_difference_in_changes_between_members_as_percent_of_their_mean_size": 123.3}}}]}